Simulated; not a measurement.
{"subject": "Diffusion of one N adatom on bare TiC(100)", "series": ["Adatoms on bare TiC(100), in which the adatom changes", "N adatoms on bare faces of compounds and semiconductors, in which the substrate changes"], "substrate": "The cell has Ti₃₆C₃₆ and one adatom, in 9.17 × 9.17 Å at 90°, and is 22.0 Å high. The slab was cut from the bulk crystal, with 4 atomic layers. The lowest 2 are held at the bulk's places. Its lattice constants are r²SCAN+rVV10's. The clean slab was relaxed in each semilocal method, also from one random shake, which found nothing lower by over 0.02 eV.", "method": {"r²SCAN+rVV10": "Plane-wave PAW in the DFT code, with a cutoff of 510 eV (the middle of a smooth one), 4 × 4 k-points shifted off Γ, Gaussian smearing of 0.15 eV extrapolated to zero, and a dipole correction. Sites and saddles were run without spin, unless a test of each found a lower magnetic state. Each site and saddle is converged to 0.03 eV/Å on DFT's own forces, and each saddle's DFT curvature along its path is negative or nearly zero, unless a doubt says otherwise. Forces had an SCF tolerance of 1e-6 eV an atom, which is looser than the default. Each energy had the default, and the program's search for lower electronic states.", "rev-vdW-DF2": "Converged in the same way in the same cell, with a cutoff of 510 eV. Its points began at r²SCAN+rVV10's, and it had no search of its own for other sites or paths.", "RPBE": "Converged in the same way in the same cell, with a cutoff of 510 eV. Its points began at r²SCAN+rVV10's, and it had no search of its own for other sites or paths.", "search": "The learned potential PET-MAD-S v1.6.0 and then PET-OMAD-S v1.0.0, corrected to this case's 16 r²SCAN+rVV10 points, proposed the structures. From 6 unlike places it found 2 sites and traced 4 paths between sites. Exchange with the surface's atoms isn't covered. Every energy here is DFT's, but which sites a saddle joins, and the stability of each point in other directions, rest on that corrected potential.", "left_out": "The energies have no zero-point or thermal part, and no spin–orbit coupling. The cell is neutral, and the surface has no defects but those named."}, "known_errors": ["Against 87 measured barriers on flat faces, mostly of metals, r²SCAN+rVV10's median error is 26% (0.08 eV), more often too high than too low, which misses our mark of 20%. Between cases that share an adatom or a substrate and differ by over 0.1 eV, it has the right order in 169 of 186 pairs, with a mean error of 47% of the mean difference. The measurements have errors too, and those of different laboratories sometimes differ severalfold. Only 9 of them aren't on metals (Ge(001), Si(001), TiO2(110), graphene), and there the median error is 31% (0.09 eV), or 26% in PBEsol.", "Against 26 measured adsorption energies of metal atoms, nearly all on metals, r²SCAN+rVV10's median error is 26% (0.53 eV; always guessing the measured median gives 15%), and it binds too strongly in 21. That misses our mark of 10%.", "A harder search from other starts, begun on another potential, was made for 19 random cases of this sort (4 slower ones, on the less symmetric faces above all, had not ended, and may do worse). It changed 1 of 18 barriers by over 0.03 eV (+0.12 eV), and 3 more had a value in only one of the searches. Rearranged structures are only met by chance, and it met one over 0.1 eV below the usual search's lowest in 4 of those cases. In one its lowest site was 0.1 eV (3%) lower.", "Thicker or wider slabs of this sort weren't tried with an adatom."], "meanings": "An adsorption energy is from the clean slab and the free atom, and is negative where the atom binds. A barrier for hopping is the highest saddle on the lowest route that was found from the adatom's lowest site to a copy of it, less that site's energy. A structure counts as rearranged, and not as a site, if an atom of the slab has left its place, or if the adatom lies over 2 Å below where it would touch the slab from above (by covalent radii).", "energies_eV": {"barrier for hopping, in the easiest direction": {"r²SCAN+rVV10": 0.784, "rev-vdW-DF2": 0.726, "RPBE": 0.83}, "adsorption energy": {"r²SCAN+rVV10": -5.091, "rev-vdW-DF2": -5.474, "RPBE": -5.104}}, "agreement_between_methods": ["The barrier for hopping spans 0.104 eV among these 3 methods, or 13% of their mean size.", "The adsorption energy spans 0.383 eV among these 3 methods, or 7% of their mean size.", "They agree on the sign of each energy that more than one of them gives."], "rates_per_second": {"about": "At 25, 100, 250 and 400 °C, for crossing one copy of that saddle from the site that its barrier counts from, by transition-state theory with no tunnelling or recrossing. Every method takes r²SCAN+rVV10's prefactors, which treat the adatom alone, on a held slab, as a quantum harmonic oscillator. The prefactors haven't been checked against measurements, and an error of 0.1 eV in a barrier changes a rate 49-fold at 25 °C and 5.6-fold at 400 °C.", "hopping, in the easiest direction": {"prefactor": "1.3e13, 1.1e13, 8.8e12, 8.0e12 (from vibrations of 4.8, 11.4 and 35.6 THz at the site, and 16.5 and 17.5 THz across the saddle)", "r²SCAN+rVV10": "7.5e-1, 2.8e2, 2.5e5, 1.1e7", "rev-vdW-DF2": "7.2e0, 1.7e3, 9.0e5, 2.9e7", "RPBE": "1.3e-1, 6.7e1, 8.9e4, 4.9e6", "fastest_over_slowest": "57, 25, 10, 6"}}, "routes_in_r²SCAN+rVV10": {"barrier for hopping, in the easiest direction": "Routes of this height span the whole plane. On the corrected potential one of them has 5 moves, of 0.6, 0.6, 0.6, 1.6 and 0.6 Å, and advances by (0.0, 3.1) Å."}, "sites_and_saddles_in_r²SCAN+rVV10": {"lowest site": {"nearest_neighbours_A": "1 C at 1.21, 1 Ti at 2.10", "height_over_the_clean_slab's_outermost_atom_A": 1.36, "most_displaced_atom_of_the_slab": "C, by 0.72 Å", "adatom's_Bader_charge_e": -1.4, "adatom's_Hirshfeld_moment_muB": 0.0, "change_in_the_work_function_eV": 0.06, "atoms_around_the_adatom_A": "N 0.00 0.00 0.00; C 0.71 -0.70 -0.69; Ti -1.11 1.11 -1.40; Ti -1.08 -2.10 -1.42; Ti 2.11 1.09 -1.42; C -2.58 -0.51 -1.37; C 0.52 2.58 -1.37; Ti 2.12 -2.11 -1.46; Ti 0.52 -0.51 -3.65; C -1.00 1.01 -3.52; C -2.54 2.55 -1.33; C 0.51 -3.58 -1.36; C 3.58 -0.51 -1.36; C -1.00 -2.03 -3.51; C 2.03 1.01 -3.51"}, "saddle of the hop": {"energy_over_the_lowest_site_eV": 0.784, "nearest_neighbours_A": "1 C at 1.49, 1 C at 1.72, 2 Ti at 2.00", "height_over_the_clean_slab's_outermost_atom_A": 0.96, "most_displaced_atom_of_the_slab": "C, by 0.22 Å", "adatom's_Bader_charge_e": -0.98, "adatom's_Hirshfeld_moment_muB": 0.0, "change_in_the_work_function_eV": 0.18, "adatom's_rough_share_of_the_motion_along_the_path": 0.64, "atoms_around_the_adatom_A": "N 0.00 0.00 0.00; C -1.26 0.00 -0.80; C 1.51 0.00 -0.83; Ti 0.12 -1.68 -1.07; Ti 0.12 1.68 -1.07; Ti -1.39 0.00 -3.16; Ti -2.94 -1.56 -1.04; Ti -2.94 1.56 -1.04; C 0.11 1.54 -3.15; C 0.11 -1.54 -3.15; C -1.43 -3.09 -0.97; C -1.43 3.09 -0.97; Ti 1.62 0.00 -3.16; C 1.65 -3.09 -0.96; C 1.65 3.09 -0.96; Ti 3.16 -1.55 -1.04; Ti 3.16 1.55 -1.04"}, "other site 1": {"energy_over_the_lowest_site_eV": 0.129, "nearest_neighbours_A": "1 C at 1.26, 2 Ti at 2.16", "height_over_the_clean_slab's_outermost_atom_A": 1.11, "most_displaced_atom_of_the_slab": "C, by 0.12 Å", "adatom's_Bader_charge_e": -1.34, "adatom's_Hirshfeld_moment_muB": 0.0, "change_in_the_work_function_eV": 0.11, "atoms_around_the_adatom_A": "N 0.00 0.00 0.00; C 0.78 0.00 -1.00; Ti -0.85 1.61 -1.17; Ti -0.85 -1.61 -1.17; C -2.40 0.00 -1.15; Ti 2.33 1.60 -1.22; Ti 2.33 -1.60 -1.22; C 0.73 3.07 -1.12; C 0.73 -3.08 -1.12; Ti 0.73 0.00 -3.31; C -0.79 1.53 -3.28; C -0.79 -1.53 -3.28; C 3.78 0.00 -1.11; C -2.33 3.06 -1.09; C -2.33 -3.06 -1.09; Ti -2.31 0.00 -3.30"}}, "clean_surface": {"work_function_eV": {"r²SCAN+rVV10": 4.51, "rev-vdW-DF2": 4.66, "RPBE": 4.27}, "top_layer's_d_band_centre_from_the_Fermi_level_eV": {"r²SCAN+rVV10": {"Ti": 1.91}}}, "free_atom": {"moment_muB": {"r²SCAN+rVV10": 3.0, "rev-vdW-DF2": 3.0, "RPBE": 3.0}}, "run_times": ["r²SCAN+rVV10 relaxation of a clean slab (72 atoms): 227 s on 16 vCPUs (AMD EPYC).", "search for sites and paths on the learned potential PET-MAD-S v1.6.0 (73 atoms): 198 s on 8 vCPUs (AMD EPYC).", "r²SCAN+rVV10 single points that steer the search in the DFT code, 2 runs (73 atoms): 11 to 16 s each on one H100.", "search for sites and paths on the learned potential PET-OMAD-S v1.0.0, corrected to the DFT points so far, 3 runs (73 atoms): 111 to 177 s each on 8 vCPUs (AMD EPYC).", "r²SCAN+rVV10 points that settle a minimum, and its search for lower states, in the DFT code, 2 runs (73 atoms): 44 to 45 s each on one H100.", "r²SCAN+rVV10 points that settle a saddle, and its search for lower states, in the DFT code (73 atoms): 42 s on one H100.", "r²SCAN+rVV10 single point of a clean slab, with the search for lower states, in the DFT code (72 atoms): 407 s on 16 vCPUs (Intel Xeon).", "r²SCAN+rVV10 states of a free atom in the DFT code (1 atoms): 41 s on 8 vCPUs (AMD EPYC).", "r²SCAN+rVV10 single points for the adatom's vibrations in the DFT code, 2 runs (73 atoms): 31 to 49 s each on one H100.", "rev-vdW-DF2 relaxation of a clean slab, 2 runs (72 atoms): 14 to 147 s each on 16 vCPUs (AMD EPYC).", "rev-vdW-DF2 single point of a clean slab, with the search for lower states, in the DFT code (72 atoms): 170 s on 16 vCPUs (AMD EPYC).", "rev-vdW-DF2 states of a free atom in the DFT code (1 atoms): 34 s on 8 vCPUs (AMD EPYC).", "rev-vdW-DF2 points that settle a minimum, and its search for lower states, in the DFT code, 2 runs (73 atoms): 30 to 60 s each on one H100.", "rev-vdW-DF2 points that settle a saddle, and its search for lower states, in the DFT code (73 atoms): 31 s on one H100.", "RPBE relaxation of a clean slab, 2 runs (72 atoms): 15 to 129 s each on 16 vCPUs (AMD EPYC).", "RPBE single point of a clean slab, with the search for lower states, in the DFT code (72 atoms): 159 s on 16 vCPUs (AMD EPYC).", "RPBE states of a free atom in the DFT code (1 atoms): 16 s on 8 vCPUs (AMD EPYC).", "RPBE points that settle a minimum, and its search for lower states, in the DFT code, 2 runs (73 atoms): 34 to 48 s each on one H100.", "RPBE points that settle a saddle, and its search for lower states, in the DFT code (73 atoms): 32 s on one H100."]}